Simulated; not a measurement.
{"fragment": "RhH(PF3)3", "formula": "RhP3HF9", "face": "RhAl(110)", "about": "Part of a network of reactions for the thermal atomic layer deposition of RhAl on itself. The slab was cut from the crystal at rev-vdW-DF2's lattice (a = 2.990 Å), and is 6.4 Å thick, with its lowest 50% of atoms held and Al and Rh outermost. In rev-vdW-DF2 it had the lowest surface energy of 8 endings of 5 low-index faces that aren't polar, each in its smallest cell, at chemical potentials midway between those of the film's equilibria with its two neighbouring solids. In rev-vdW-DF2's tests of this slab with Cl, CO and an adatom, a finer k-mesh than the energies' moved an energy of adsorption by up to 0.04 eV (2.3%), a wider cell (where the site was the same) by 0.009 eV (0.5%), and more held layers by 0.06 eV (3.7%), where the percentages are of those energies' mean size.", "method": "Plane-wave PAW DFT. rev-vdW-DF2 made the structures and vibrations, from starts that learned potentials proposed, and r²SCAN+rVV10, optB88-vdW and RPBE are single points on those structures. optB88-vdW is close kin to rev-vdW-DF2, so their agreement shows little, and RPBE has no dispersion, so it binds large fragments too weakly. A star marks what is adsorbed. Each fragment is alone in its cell on a clean face, where a film that grows is crowded and rough. Energies are electronic, with no zero-point energy unless they say so. The slab is Al56Rh56, with its lowest 56 atoms held, in a cell of 1.77 nm² by 25 Å, with a dipole correction. Its k-mesh is 2×2 shifted for structures and 2×2 shifted for energies, which are extrapolated from a Gaussian smearing of 0.2 eV. Each energy had a search for lower electronic states. rev-vdW-DF2's also tested for a magnet, and the other methods have spin only where it found one. Free molecules and solids were relaxed in rev-vdW-DF2 too, in cells and meshes of their own, and each method has one cutoff for them and the slab. Atoms count as bonded within 1.22 times the sum of their covalent radii plus 0.1 Å, and hollows of different stacking aren't told apart. Wavenumbers are with the slab held still, so by the reduced mass the stretch of a bond to one of its atoms is too low, by up to about half where that atom is much the lighter.", "search": "The learned potential PET-MAD relaxed 112 starts, which were made by docking it at random sites. It then tried 96 changes to the lowest. Another learned potential relaxed 144 more starts. DFT relaxed 2 of the proposed structures.", "known_errors": ["Against 9 binding energies of H, O and small molecules on Ru, Rh and Ir, derived from measurements, the mean absolute error was 0.33 eV (29% of the mean size) in rev-vdW-DF2, 0.49 (43%) in r²SCAN+rVV10, 0.33 (29%) in optB88-vdW and 0.29 (25%) in RPBE. In rev-vdW-DF2, all of them were too strong. RPBE's error is mostly that of NH₃ and two alkanes, which it binds too weakly or not at all. In rev-vdW-DF2, 7 differences between them of over 0.2 eV (0.61 on average) were 25% off, and 100% had the right sign. So rev-vdW-DF2 missed our pass mark (0.2 eV and 25%, with differences under 50% off and 85% right in sign). Trends between faces are barely tested. No measured case had a halogen, a precursor or a large ligand, or was on Mo or a compound.", "In all 26 whole reactions that were checked against tabulated enthalpies (of metal halides, carbonyls and RuO₄), all four methods put the way from the gaseous precursor to the film too far uphill, by a mean 1.6 to 1.9 eV a molecule (47% to 57% of the mean size). Their spread doesn't show this error, and how it's shared among the steps is unknown.", "A random 75 early fragments were searched again, about three times as hard and from another seed. In rev-vdW-DF2 that found a state over 0.1 eV lower (3% of a mean formation energy) in 6 of them, by at most 0.8 eV. The larger ones among them had had about 50 to 65 starts on PET-MAD, where later ones have 112."], "first_starts_that_became_something_else_on_PET-MAD": {"RhH(PF2)(PF3)2* + F*": 26, "RhH(PF2)2(PF3)* + 2 F*": 18, "Rh(PF2)2(PF3)* + 2 F* + H*": 5, "RhH(PF2)(PF)(PF3)* + 3 F*": 5, "others": 22}, "formation_energy_eV": {"reaction": "Rh(solid) + 9 HF(g) + 3 PH3(g) → RhH(PF3)3* + 8.5 H2(g)", "rev-vdW-DF2": -8.05, "r²SCAN+rVV10": -9.11, "optB88-vdW": -8.48, "RPBE": -5.19, "range": "3.92 eV, 51% of their mean size (1.06 eV without RPBE)", "signs": "agree"}, "in_rev-vdW-DF2": {"bonded": "Rh to 2 Al and 2 Rh; P to 1 Rh; H to 1 Rh", "bonds_to_the_slab_Å": {"Rh1–Al(s)": [2.56, 2.56], "Rh1–Rh(s)": [2.9, 3.02], "P7–Rh(s)": [2.48], "H14–Rh(s)": [1.73]}, "own_bonds_Å": {"Rh1–P3": 2.25, "F2–P3": 1.58, "P3–F4": 1.58, "P3–F5": 1.58, "Rh1–P7": 2.31, "F6–P7": 1.61, "P7–F8": 1.63, "P7–F9": 1.62, "Rh1–P11": 2.25, "F10–P11": 1.58, "P11–F12": 1.58, "P11–F13": 1.58, "Rh1–H14": 1.84}, "bader_charge_e": -1.0, "bader_charges_e": {"Rh1": -0.68, "F2": -0.78, "P3": 2.41, "F4": -0.81, "F5": -0.8, "F6": -0.82, "P7": 2.21, "F8": -0.79, "F9": -0.82, "F10": -0.8, "P11": 2.41, "F12": -0.81, "F13": -0.78}, "work_function_eV": {"clean": 5.02, "with_it": 5.3}, "d_band_centre_of_the_bonded_atoms_when_clean_eV": -1.62, "largest_move_of_a_slab_atom_Å": 0.13, "wavenumbers_cm-1": "27 34 34 36 38 46 59 62 76 84 106 123 164 175 178 188 195 203 231 240 274 302 332 344 348 355 409 469 479 491 505 667 708 733 785 805 812 815 817 854 939 1351", "structure_Å": "Rh1 0.00 0.00 1.97; F2 1.59 0.40 4.83; P3 1.71 0.65 3.28; F4 3.14 -0.01 3.07; F5 2.17 2.16 3.35; F6 -2.91 1.93 2.56; P7 -1.30 1.85 2.42; F8 -1.19 1.73 4.05; F9 -0.88 3.41 2.54; F10 -2.78 -1.32 3.33; P11 -1.20 -1.39 3.28; F12 -1.05 -2.95 3.08; F13 -0.93 -1.35 4.83; H14 1.03 -1.47 1.55; Al(s) 1.29 0.86 -0.07; Al(s) -1.24 -0.93 -0.07; Rh(s) -1.21 1.71 -0.04; Rh(s) 1.26 -1.78 -0.13"}, "doubts": ["Some of these results are doubtful; see the notes after them."], "notes_on_the_results": {"doubts": ["In DFT 1 of its 2 starts didn't stay whole, and the lowest of those became RhH(PF2)(PF3)2* + F*, so this minimum may be a high and short-lived one, whose energy is no guide to how strongly the face binds it."]}, "run_times": ["a search for a fragment's poses with the learned potential PET-MAD (126 atoms): 968 s on 16 vCPUs (AMD EPYC).", "relaxations with a learned potential, and not DFT (126 atoms): 38 s on one shared H100.", "rev-vdW-DF2 relaxation of a slab, 3 runs (112 to 126 atoms): 67 to 705 s each on 16 vCPUs (AMD EPYC, Intel Xeon).", "rev-vdW-DF2 single point on a slab, with a search for lower electronic states, 3 runs (112 to 126 atoms): 44 to 496 s each on 16 vCPUs (AMD EPYC, Intel Xeon).", "r²SCAN+rVV10 single point on a slab, with a search for lower electronic states, 2 runs (112 to 126 atoms): 171 to 207 s each on 16 vCPUs (AMD EPYC).", "optB88-vdW single point on a slab, with a search for lower electronic states, 2 runs (112 to 126 atoms): 58 to 71 s each on 16 vCPUs (AMD EPYC, Intel Xeon).", "RPBE single point on a slab, with a search for lower electronic states, 2 runs (112 to 126 atoms): 29 to 45 s each on 16 vCPUs (AMD EPYC).", "rev-vdW-DF2 force constants of an adsorbate by finite differences in the DFT code, 3 runs (126 atoms): 561 to 1,197 s each on 16 vCPUs (AMD EPYC, Intel Xeon)."]}